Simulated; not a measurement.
{"formula": "Sc2Te3", "space_group": "R-3", "property": "Bader charges", "method": {"name": "r²SCAN+rVV10, with Bader's analysis of the density", "program": "our DFT code", "known_error": "In our tests on over 100 crystals, our DFT code's and VASP's mean charges of an element differed by 0.01 e in the median, and by about 0.3 e at most, in perchlorates, where our DFT code's match a calculation with all the electrons."}, "notes": ["A Bader charge is not an oxidation state: in a salt it's usually smaller, and in an alloy it also counts how the atoms share the space.", "Our own script averages the atoms' charges, and gives any maximum of the density on a bond between two like atoms of a non-metal or metalloid to those atoms.", "The values leave out spin–orbit coupling.", "The remaining notes are on the crystal's structure and ground state.", "The ground state's two gaps alone don't show whether spin–orbit coupling has inverted the bands.", "Without spin–orbit coupling, a narrow gap in r²SCAN+rVV10 of a compound of Sb, Te, Hg or Tl can be too wide as well as too narrow.", "With spin–orbit coupling a gap in r²SCAN+rVV10 is usually too narrow, unless the bands are inverted, so it needn't be nearer the real one than the gap without."], "structure": {"cell": {"a": 7.14, "c": 20.356}, "sites": [["Sc", "3a", 0, 0, 0], ["Sc", "3b", 0, 0, 0.5], ["Sc", "6c", 0, 0, 0.1719], ["Te", "18f", -0.0012, 0.3382, 0.2501]], "relaxed_in": "r²SCAN+rVV10", "starting_structure": "a calculated one from the Open Quantum Materials Database"}, "values": {"mean_charges_e": {"Sc": 1.69, "Te": -1.12}, "mean_basin_volumes_Å3": {"Sc": 11.7, "Te": 42.1}}, "ground_state": {"method": "r²SCAN+rVV10", "program": "our DFT code", "energy_above_hull_meV_per_atom": 0, "magnetic_order": "none"}, "run_times": {"this_property": ["Our DFT code, r²SCAN+rVV10 single point with Bader charges (10 atoms, 162 k-points): 46 s on 4 vCPUs (AMD EPYC)."]}}